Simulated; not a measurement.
{"formula": "Y2ZnS", "space_group": "Cmcm", "property": "Bader charges", "method": {"name": "r²SCAN, with Bader's analysis of the density", "program": "our DFT code", "known_error": "In our tests on over 100 crystals, our DFT code's and VASP's mean charges of an element differed by 0.01 e in the median, and by about 0.3 e at most, in perchlorates, where our DFT code's match a calculation with all the electrons."}, "notes": ["Sites are numbered by element in the order of the structure's list, and are given only where an element's atoms differ by 0.05 e or more.", "A Bader charge is not an oxidation state: in a salt it's usually smaller, and in an alloy it also counts how the atoms share the space.", "Our own script averages the atoms' charges, and gives any maximum of the density on a bond between two like atoms of a non-metal or metalloid to those atoms.", "Electrons between the atoms, as in an electride, count as an atom's unless the density has a maximum there."], "values": {"mean_charges_e": {"Y": 1.61, "Zn": -1.52, "S": -1.7}, "charges_of_unlike_sites_e": {"Y1": 1.53, "Y2": 1.69}, "mean_basin_volumes_Å3": {"Y": 17.0, "Zn": 27.6, "S": 27.8}}, "structure": {"cell": {"a": 3.941, "b": 22.415, "c": 4.05}, "sites": [["Y", "4c", 0, 0.0722, 0.25], ["Y", "4c", 0, 0.3154, 0.25], ["Zn", "4c", 0, 0.4624, 0.25], ["S", "4c", 0, 0.1936, 0.25]], "relaxed_in": "r²SCAN", "starting_structure": "a calculated one from the Alexandria database"}, "ground_state": {"method": "r²SCAN", "program": "our DFT code", "energy_above_hull_meV_per_atom": 0, "magnetic_order": "none"}, "run_times": {"this_property": ["Our DFT code, r²SCAN single point with Bader charges (8 atoms, 560 k-points): 24 s on 4 vCPUs (AMD EPYC)."]}}